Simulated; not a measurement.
{"formula": "Zr3Fe8Al", "space_group": "R3m", "property": "Bader charges", "method": {"name": "r²SCAN, with Bader's analysis of the density", "program": "our DFT code", "known_error": "In our tests on over 100 crystals, our DFT code's and VASP's mean charges of an element differed by 0.01 e in the median, and by about 0.3 e at most, in perchlorates, where our DFT code's match a calculation with all the electrons."}, "notes": ["Sites are numbered by element in the order of the structure's list, and are given only where an element's atoms differ by 0.05 e or more.", "A Bader charge is not an oxidation state: in a salt it's usually smaller, and in an alloy it also counts how the atoms share the space.", "Our own script averages the atoms' charges, and gives any maximum of the density on a bond between two like atoms of a non-metal or metalloid to those atoms.", "Electrons between the atoms, as in an electride, count as an atom's unless the density has a maximum there.", "The remaining notes are on the crystal's structure and ground state.", "r²SCAN puts the magnetic metals Cr, Fe and Co too low in energy beside many of their compounds, so one that has been made can seem unstable, most of all where that element is among its competing phases.", "r²SCAN can give a metal moments that are too large, or that the real one lacks, and can choose the wrong order."], "caution": "The crystal's structure or ground state is in some doubt; see the notes after the results.", "structure": {"cell": {"a": 4.952, "c": 24.259}, "sites": [["Zr", "3a", 0, 0, 0], ["Zr", "3a", 0, 0, 0.1276], ["Zr", "3a", 0, 0, 0.5064], ["Fe", "3a", 0, 0, 0.3146], ["Fe", "3a", 0, 0, 0.8149], ["Fe", "9b", 0.1672, 0.8328, 0.3973], ["Fe", "9b", 0.1673, 0.8327, 0.8994], ["Al", "3a", 0, 0, 0.6291]], "relaxed_in": "r²SCAN", "starting_structure": "a calculated one from the Materials Project"}, "values": {"mean_charges_e": {"Zr": 1.36, "Fe": -0.59, "Al": 0.61}, "charges_of_unlike_sites_e": {"Fe1": -0.53, "Fe2": -0.64, "Fe3": -0.6, "Fe4": -0.58}, "mean_basin_volumes_Å3": {"Zr": 14.2, "Fe": 14.5, "Al": 13.0}}, "ground_state": {"method": "r²SCAN", "program": "our DFT code", "energy_above_hull_meV_per_atom": 13, "magnetic_order": "ferrimagnetic"}, "notes_on_the_results": {"notes": ["The remaining notes are on the crystal's structure and ground state.", "Learned potentials relaxed some other structures of this formula and put them higher, and DFT didn't calculate them, so one may still be lower."]}, "run_times": {"this_property": ["Our DFT code, r²SCAN single point with Bader charges (12 atoms, 512 k-points, spin-polarised): 53 s on 16 vCPUs (AMD EPYC)."]}}